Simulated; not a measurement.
{"formula": "CaBi2O4", "space_group": "Imma", "property": "refractive index and optical absorption", "method": {"name": "r²SCAN by independent particles, moved to HSE06's gap, without excitons, local fields, phonons or spin–orbit coupling", "program": "dft", "known_error": "In our tests on 54 crystals with direct gaps over 1.2 eV, it missed the refractive index measured below the gap by 3% on average, while Abbe numbers were about a quarter too high, and absorption near the edge was often only half the measured."}, "notes": ["If p, d or f levels of Bi form a band edge, spin–orbit coupling mixes them, which can brighten a weak or forbidden transition, though not one that parity forbids, and can shrink the spread between polarisations.", "The onsets share the error of HSE06's gap. In our tests on 56 compounds of Tl, Pb or Bi, HSE06 without spin–orbit coupling missed the measured gap by 0.5 eV on average, and was usually too wide.", "Coordinates of k are in the reciprocal axes of the conventional cell.", "The remaining notes are on the crystal's structure and ground state.", "The gap in r²SCAN is typically 20 to 30% too narrow, by our tests.", "With spin–orbit coupling a gap in r²SCAN is usually too narrow, so it needn't be nearer the real one than the gap without."], "caution": "Some of these results are doubtful; see the notes after them.", "structure": {"cell": {"a": 6.867, "b": 7.062, "c": 9.791}, "sites": [["Ca", "4a", 0, 0, 0], ["Bi", "4c", 0.25, 0.25, 0.25], ["Bi", "4e", 0, 0.25, 0.6255], ["O", "8h", 0, 0.0168, 0.241], ["O", "8i", 0.2365, 0.25, 0.0076]], "relaxed_in": "r²SCAN", "starting_structure": "a calculated one from the Alexandria database"}, "values": {"refractive_index_at_long_wavelengths": 2.37, "electronic_permittivity": 5.61, "refractive_index_at_589_nm": 2.55, "refractive_index_at_589_nm_by_polarisation": {"along a": 2.47, "along b": 2.59, "along c": 2.58}, "birefringence_at_long_wavelengths": 0.069, "birefringence_at_589_nm": 0.12, "abbe_number": null, "onset_of_direct_absorption_at_1_per_μm_eV": 2.82, "onset_above_band_gap_eV": 0.4, "onset_of_direct_absorption_at_10_per_μm_eV": 3.13, "direct_absorption_at_589_nm_per_μm": 0, "efficiency_of_an_ideal_solar_cell_0.5_μm_thick_by_direct_absorption_percent": 6.6}, "ground_state": {"method": "r²SCAN", "program": "dft", "energy_above_hull_meV_per_atom": 119, "magnetic_order": "none"}, "notes_on_the_results": {"notes": ["Every transition is moved up by 0.50 eV, which makes the least direct gap 2.59 eV, as in HSE06. The band gap in HSE06 is 2.43 eV, and without phonons nothing is absorbed between the two.", "The transition across r²SCAN's least direct gap, at a point near k = (0.66, 0, 0), is weak: its Kane energy 2|p|²/m is 0.02 eV, as a mean over polarisations (0.05 along a, 0.00 along b and 0.00 along c). The first transition at that point whose mean Kane energy is 1 eV or more lies 1.07 eV higher.", "Some polarisation reaches 1 per μm at 2.79 eV, and at 3.02 eV all of them do, a spread of 0.24 eV. By axis, it is first reached at 2.79 eV along a, 3.02 eV along b and 2.79 eV along c.", "Up to 10 eV, the mean ε₂, smoothed, has peaks of 6.3 at 4.1 eV and 7.2 at 6.7 eV.", "The mean index rises by 0.1842 from 656 to 486 nm, for an Abbe number of 8.4, which doesn't count, since the crystal absorbs at or near those wavelengths.", "Sunlight (AM1.5G) offers 7.1 mA/cm² above the band gap of 2.43 eV, of which a film 500 nm thick on a mirror, with no reflection at its front, absorbs 3.4 by direct transitions. With only the radiative loss of a perfect absorber with that gap, a film's efficiency would be 6.6%.", "Spin–orbit coupling, which is left out, narrows the least direct gap by 0.41 eV, and may move the onsets by as much. A solar cell's efficiency could be far from this one.", "The remaining notes are on the crystal's structure and ground state.", "The crystal lies 119 meV per atom above another structure of this formula, one from the Materials Project in space group C2/c."]}, "run_times": {"this_property": ["HSE06 single point with band energies (14 atoms, 48 k-points, bands at 5 k-points): 27 s on 16 vCPUs (AMD EPYC).", "r²SCAN single point with independent-particle optics, 2 runs (14 atoms, 4×4×4 k-mesh): 17 s (1 k-point for the optics, 32 empty bands) and 2.7 min (59 empty bands) on 4 vCPUs (AMD EPYC).", "Together these used 19 vCPU-minutes."]}}